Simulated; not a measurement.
{"material": "amorphous Al₆₀Si₄₀ oxynitride with 10% N", "family": "silicate glasses and oxynitrides", "design": {"base": "Si", "second": "Al", "second_percent": 60, "third": null, "third_percent": 0, "fourth": null, "fourth_percent": 0, "nitrogen": 10}, "nominal_atomic_percent": {"Al": 22.91, "N": 6.18, "O": 55.64, "Si": 15.27}, "method": "One cell of this glass, which learned potentials quenched from the melt and DFT then relaxed. One cell's values scatter about the glass's. Springs kept the hot anions from pairing. So fast a quench leaves more disorder than a real glass has, and the composition may really crystallise or unmix. VASP then calculated the cells in r²SCAN+rVV10 at one k-point, without spin. A cell counts as relaxed if no force is over 0.15 eV/Å. A learned potential proposes how the ions follow a strain or a field, and directions in which it slides are pinned. That can leave one cell's modulus a fifth too high. The moduli are Voigt's averages, an upper bound. Neighbours are counted within 1.32 times the cation's usual distance to its three nearest anions, and their means are over the cations. The mean bond length averages each kind of bond's median. The formation energy is from the elements' crystals and molecules, whose runs had their own cutoff and k-meshes, with no correction. The electrons' responses are plain r²SCAN's. The spectrum is of independent electrons on a finer mesh, with the empty bands raised by HSE06's shift. Tauc's line is fitted where α is 30,000 to 200,000 per cm, and no gap is given where it ends well below the cells' lowest transitions. The index is at 633 nm, from ε∞ in a finite field, with that spectrum's dispersion.", "check_against_measurements": {"summary": "Against measurements on dense films and bulk glasses of oxides and oxynitrides, this method's mean error, and its root-mean-square error in a change, were: density 1% low and 5% (45 cases); Young's modulus 18% low and 21% (29 cases); index 1% high and 3% (34 cases); dielectric constant κ 3% low and 37% (76 cases); Tauc gap 13% low and 23% (31 cases, and 1 with no value). Over amorphous materials of all sorts, they were 1% high and 2% for 50 bond lengths, and 1% high and 13% for 53 coordination numbers. No formation energy or thermal conductivity was compared.", "properties": {"density": {"bar": "met", "least_change_taken_as_resolved": "12%"}, "Young's modulus": {"bar": "missed, with an error in a change of 21% (23% among films), against a bar of 11% and 64% for predicting no change", "least_change_taken_as_resolved": "26%"}, "refractive index": {"bar": "missed, with an error in a change of 4.1% among films, against a bar of 3.5% and 19% for predicting no change", "least_change_taken_as_resolved": "7%"}, "dielectric constant κ": {"bar": "missed, with an error in a change of 37% (45% among films), against a bar of 15% and 90% for predicting no change", "least_change_taken_as_resolved": "45%"}, "Tauc gap": {"bar": "missed, with an error in a change of 23%, against a bar of 9% and 39% for predicting no change", "least_change_taken_as_resolved": "26%"}, "mean bond length": {"bar": "missed, with an error in a change of 2.7% among films, against a bar of 2% and 22% for predicting no change", "least_change_taken_as_resolved": "4%"}, "mean coordination number": {"bar": "missed, with an error in a change of 13% (15% among films), against a bar of 10% and 69% for predicting no change", "least_change_taken_as_resolved": "17%"}}}, "atoms_in_the_cell": {"Al": 24, "N": 6, "O": 57, "Si": 15}, "density_g_per_cm3": 2.915, "youngs_modulus_gpa": 125.62, "mean_coordination": 4.231, "mean_bond_length_angstrom": 1.751, "formation_energy_ev_per_atom": -2.862, "static_dielectric_constant": 7.755, "refractive_index": 1.662, "tauc_gap_ev": 5.642, "bulk_modulus_gpa": 96.801, "shear_modulus_gpa": 48.928, "electronic_dielectric_constant": 2.719, "hse06_gap_between_levels_at_gamma_ev": 4.892, "failures": [], "structure_from_the_learned_potential": {"cubic_cell_side_angstrom": 10.558, "positions_angstrom": {"Al": [[1.035, 8.171, 8.98], [7.914, 1.513, 6.48], [4.412, 9.126, 4.107], [6.677, 5.14, 10.179], [2.6, 0.336, 5.914], [0.804, 8.095, 1.367], [6.013, 7.811, 8.745], [0.619, 5.489, 3.286], [0.841, 9.593, 4.356], [5.033, 10.442, 7.839], [9.939, 3.967, 0.928], [4.212, 2.599, 6.404], [1.565, 3.471, 5.582], [4.859, 9.662, 0.108], [10.233, 1.154, 9.937], [1.398, 2.546, 8.198], [3.247, 5.476, 5.213], [9.663, 10.496, 2.491], [3.141, 0.502, 2.649], [3.364, 6.87, 10.328], [6.04, 1.338, 4.023], [8.089, 5.786, 2.812], [0.015, 5.492, 7.644], [7.973, 6.063, 7.125]], "N": [[10.038, 3.028, 9.924], [4.702, 3.492, 7.969], [7.195, 3.605, 9.353], [6.533, 1.203, 7.853], [3.91, 6.179, 6.766], [9.543, 6.096, 3.744]], "O": [[10.349, 9.188, 8.357], [7.426, 7.495, 7.82], [2.336, 8.097, 7.846], [0.545, 3.94, 2.307], [3.113, 5.523, 9.247], [8.996, 4.904, 8.128], [1.538, 6.824, 2.473], [5.924, 4.452, 1.064], [1.123, 0.207, 10.458], [3.56, 0.196, 0.92], [3.829, 6.429, 3.936], [5.888, 1.519, 10.158], [3.427, 8.843, 5.572], [6.552, 2.157, 2.572], [10.23, 5.669, 0.767], [7.354, 7.185, 2.171], [2.247, 0.093, 4.169], [7.966, 6.328, 10.211], [8.959, 10.529, 6.53], [8.105, 2.772, 5.179], [3.352, 3.738, 5.368], [6.008, 8.556, 3.923], [8.537, 8.32, 5.11], [8.882, 2.399, 7.599], [3.748, 10.483, 9.147], [8.101, 9.712, 2.925], [4.647, 0.352, 3.628], [3.795, 6.335, 1.336], [7.156, 0.364, 5.048], [6.811, 4.585, 3.582], [6.002, 9.432, 1.402], [8.567, 0.523, 10.023], [2.232, 2.012, 6.643], [2.243, 1.949, 2.313], [4.966, 8.66, 7.475], [2.464, 2.195, 9.539], [0.676, 2.508, 4.444], [0.037, 6.651, 8.992], [0.599, 7.96, 4.857], [1.921, 7.954, 10.532], [0.522, 9.428, 2.471], [1.025, 10.162, 6.212], [1.489, 5.16, 4.8], [0.3, 1.106, 8.199], [1.003, 4.078, 7.281], [5.654, 2.731, 5.186], [10.153, 1.567, 2.042], [6.959, 5.058, 6.126], [9.851, 10.553, 4.277], [9.668, 6.411, 6.407], [4.67, 8.009, 10.003], [5.627, 5.909, 8.93], [8.346, 4.185, 1.789], [4.268, 0.73, 6.447], [9.869, 8.148, 0.43], [6.285, 9.686, 9.334], [3.381, 8.671, 2.726]], "Si": [[9.751, 7.213, 4.965], [2.648, 0.716, 10.15], [6.793, 3.654, 2.125], [9.512, 6.713, 10.339], [7.078, 0.569, 9.454], [4.291, 5.203, 8.178], [8.444, 9.909, 4.851], [5.941, 2.628, 8.817], [8.768, 3.412, 8.799], [3.211, 7.042, 2.61], [0.808, 2.391, 2.857], [6.938, 3.847, 5.103], [10.412, 10.362, 7.31], [3.612, 7.872, 6.902], [6.818, 8.653, 2.529]]}}, "structure_relaxed_by_dft": {"cubic_cell_side_angstrom": 10.556, "positions_angstrom": {"Al": [[1.037, 8.173, 8.986], [7.91, 1.514, 6.48], [4.409, 9.121, 4.114], [6.671, 5.147, 10.173], [2.602, 0.335, 5.908], [0.801, 8.097, 1.369], [6.01, 7.813, 8.742], [0.623, 5.485, 3.279], [0.846, 9.588, 4.357], [5.032, 10.441, 7.827], [9.939, 3.97, 0.931], [4.211, 2.597, 6.398], [1.572, 3.472, 5.578], [4.861, 9.655, 0.106], [10.232, 1.162, 9.943], [1.409, 2.546, 8.187], [3.245, 5.48, 5.208], [9.66, 10.484, 2.494], [3.136, 0.476, 2.644], [3.364, 6.864, 10.329], [6.035, 1.328, 4.02], [8.087, 5.782, 2.808], [0.021, 5.493, 7.64], [7.975, 6.058, 7.13]], "N": [[10.033, 3.032, 9.926], [4.698, 3.491, 7.968], [7.188, 3.615, 9.335], [6.535, 1.203, 7.85], [3.907, 6.179, 6.763], [9.545, 6.093, 3.739]], "O": [[10.351, 9.192, 8.366], [7.419, 7.496, 7.813], [2.335, 8.1, 7.853], [0.549, 3.937, 2.304], [3.1, 5.523, 9.243], [9.003, 4.904, 8.128], [1.534, 6.823, 2.47], [5.922, 4.461, 1.06], [1.121, 0.209, 10.458], [3.557, 0.179, 0.914], [3.822, 6.454, 3.946], [5.888, 1.52, 10.159], [3.422, 8.846, 5.573], [6.552, 2.154, 2.574], [10.218, 5.673, 0.767], [7.341, 7.179, 2.172], [2.248, 0.093, 4.17], [7.955, 6.338, 10.206], [8.96, 10.529, 6.531], [8.114, 2.77, 5.179], [3.362, 3.746, 5.369], [6.007, 8.555, 3.934], [8.538, 8.316, 5.114], [8.875, 2.396, 7.6], [3.755, 10.488, 9.137], [8.1, 9.707, 2.923], [4.646, 0.342, 3.623], [3.802, 6.34, 1.341], [7.159, 0.37, 5.047], [6.812, 4.58, 3.58], [6.002, 9.431, 1.4], [8.568, 0.521, 10.016], [2.241, 2.015, 6.632], [2.238, 1.925, 2.305], [4.963, 8.657, 7.477], [2.466, 2.197, 9.535], [0.68, 2.507, 4.444], [0.039, 6.655, 8.989], [0.604, 7.958, 4.87], [1.918, 7.947, 10.536], [0.527, 9.423, 2.478], [1.025, 10.164, 6.214], [1.492, 5.155, 4.792], [0.303, 1.117, 8.198], [1.015, 4.08, 7.282], [5.66, 2.719, 5.187], [10.145, 1.558, 2.046], [6.965, 5.054, 6.127], [9.854, 10.548, 4.278], [9.665, 6.401, 6.404], [4.663, 8.007, 9.999], [5.614, 5.912, 8.929], [8.345, 4.177, 1.787], [4.269, 0.732, 6.441], [9.867, 8.158, 0.425], [6.284, 9.676, 9.334], [3.375, 8.686, 2.725]], "Si": [[9.752, 7.207, 4.965], [2.651, 0.714, 10.145], [6.787, 3.651, 2.119], [9.505, 6.721, 10.334], [7.075, 0.56, 9.45], [4.281, 5.201, 8.172], [8.448, 9.908, 4.864], [5.938, 2.628, 8.815], [8.768, 3.412, 8.801], [3.206, 7.051, 2.611], [0.807, 2.386, 2.854], [6.94, 3.842, 5.1], [10.415, 10.365, 7.316], [3.607, 7.871, 6.902], [6.815, 8.653, 2.534]]}}, "run_times": ["melt and quench on the learned potential PET-MAD-S 1.6 (with VASP's single points, to correct its pressure), 6 runs (97 to 102 atoms): 3,773 to 4,418 s each on 4 vCPUs (AMD EPYC, Intel Xeon).", "r²SCAN+rVV10 relaxation in VASP, 6 runs (97 to 102 atoms): 157 to 330 s each on 16 vCPUs (AMD EPYC, Intel Xeon).", "r²SCAN response to a field in VASP, 4 runs (97 to 102 atoms): 353 to 695 s each on 16 vCPUs (AMD EPYC, Intel Xeon).", "r²SCAN+rVV10 force constants in VASP, 4 runs (97 to 102 atoms): 427 to 609 s each on 16 vCPUs (AMD EPYC, Intel Xeon).", "r²SCAN+rVV10 elastic constants in VASP, 6 runs (97 to 102 atoms): 494 to 707 s each on 16 vCPUs (AMD EPYC, Intel Xeon).", "HSE06 levels in VASP, 4 runs (97 to 102 atoms): 66 to 121 s each on 16 vCPUs (AMD EPYC, Intel Xeon).", "r²SCAN optical spectrum in VASP, 4 runs (97 to 102 atoms): 246 to 450 s each on 16 vCPUs (AMD EPYC, Intel Xeon)."]}